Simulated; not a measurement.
{"material": "amorphous SiO₂/largely crystalline HfO₂ with an oxide layer of 50% Ge and 50% Lu, at 10.9×10¹⁴ cations/cm²", "family": "thinner and thicker dipole layers between amorphous silica and largely crystalline hafnia", "design": {"dopant": "Ge", "codopant": "Lu", "share": 50, "cations": 12}, "added_cations_1e14_per_cm2": {"Ge": 5.44, "Lu": 5.44}, "method": "Learned potentials made this structure. NEP89 quenched the two films, and PET-MAD relaxed them, and then, with every mass set to 25 u, melted the middle of the stack at 5000 K, held it at 3200 K for 4.5 ps, cooled it to 1400 K in 9 ps and then to 100 K, and relaxed it. r²SCAN at 500 eV (PAW, Γ point, dipole correction) then relaxed it for up to 12 steps, towards 0.12 eV/Å. Atoms tagged 0 stayed where the potentials put them, and those tagged 2 moved as one body. The undoped stacks' and crystalline oxides' values were calculated beforehand in the DFT code, with the same PAW files. A threshold shift is the vacuum step of a blank, which is the same stack with a layer of HfO₂, less this stack's. The blank's layer has as many cations as this one. What HSE06 adds to the blank is taken from a blank with eight. No cell was tested for whether bonds still join the silica to the hafnia.", "check_against_measurements": "At this dose the method failed its check. With La, Al and Y, mean shifts from the blank were 0.37 V off, where predicting no shift gives 0.29, though the three came out in the measured order. From the stack with no layer, which wasn't the check's zero, they were 0.20 V off. The measured values were interpolated or scaled from other doses, and the other elements and quantities are unchecked at this one. No measured shift was compared for Ge. No measured shift was compared for Lu.", "limits": "There is no silicon channel, gate metal or fixed charge, and the layer was put at the interface by hand. The potentials have no explicit long-range electrostatics. PET-MAD's energies favour large dipoles more than r²SCAN's do, so it probably exaggerates differences between layers. The slab's free faces can set its gap. The melt's height is fixed by an assumed volume for each oxide, which the added thickness mostly repeats.", "note": "This is one small glass. Its step scatters from glass to glass by 0.6 to 1.2 V, depending on the layer, so only the mean of many is a prediction. A state's shares are as the DFT code divides it among the atoms, and another division would give other shares.", "zero_of_the_shifts": "The blank only adds HfO₂ to HfO₂, which should shift nothing, yet its vacuum step lies 0.41 ± 0.05 V from that of the stack with no layer, for an unknown cause. So the zero of these shifts is unsure by about that much, and those from the blank were mostly more negative than the measured ones. This layer's mean shift is negative from the blank and positive from the stack with no layer, so the calculation doesn't show which way it moves a threshold.", "threshold_shift_of_all_cells_V": {"mean": -0.181, "standard_error": 0.082, "cells": 127, "mean_from_the_stack_with_no_layer": 0.219}, "r2SCAN": {"vacuum_step_hafnia_less_silica_eV": -1.815, "slab_gap_eV": 3.834, "highest_filled_state_shares": {"O": 0.93, "Si": 0.01, "Hf": 0.0, "Lu": 0.04, "Ge": 0.02}, "lowest_empty_state_shares": {"O": 0.51, "Si": 0.0, "Hf": 0.24, "Lu": 0.03, "Ge": 0.21}, "threshold_shift_V": -0.108, "largest_force_left_eV_per_angstrom": 0.06, "dopants": {"Ge": {"effective_coordination_number": 4.32, "oxygen_bond_angstrom": 1.804, "share_of_its_oxygens_on_Si": 0.24, "share_of_its_oxygens_on_Hf": 0.56}, "Lu": {"effective_coordination_number": 5.54, "oxygen_bond_angstrom": 2.213, "share_of_its_oxygens_on_Si": 0.23, "share_of_its_oxygens_on_Hf": 0.7}}, "Si_O_Si_bridges": 41, "oxygens_on_one_Si": 14, "O_O_bonds": 0}, "structure_from_the_learned_potentials": {"cell_angstrom": [10.5, 10.5, 30.0], "elements": "O O O O O O Si O Si Si Si O O O O O Si Si Si O O O O O O Si Si Si O O O Si O O O O Si O O O O Si O O O O Si Si O O Si Si O O Si O O O O O Si Si Si Si O O O Si O O O Si O O Hf O O Hf Hf Hf O O O Hf O O O O Hf O O O Hf O O Hf O O O O Hf O Hf O O Hf O O O O O O Hf Hf Hf O Hf Hf O O O Hf Hf O Hf O O O Hf O Hf O O O O O O O O Hf Hf O O Hf O O O O O O Lu Ge Ge O Ge O Ge O Lu Ge O O Lu O O Ge Lu O Lu O O O O Lu O O O", "tags": "010001100100101110101101100111011110100001101111011100001100000110101010222211121121122122122121222111221222211122111111122211121211212121222211111111111111111111111111111111111", "positions_angstrom": [[2.609, 7.785, 8.056], [5.512, 6.588, 11.316], [5.663, 5.964, 8.273], [4.306, 8.141, 6.108], [8.296, 1.01, 5.945], [10.325, 3.577, 16.893], [9.802, 3.999, 11.316], [8.242, 5.737, 7.268], [5.286, 4.387, 8.207], [1.806, 5.383, 14.025], [10.488, 8.053, 6.222], [6.395, 3.799, 7.198], [3.468, 0.158, 14.772], [2.153, 3.563, 5.488], [5.117, 3.732, 9.679], [1.169, 9.676, 9.336], [0.434, 6.802, 11.836], [8.825, 5.439, 5.782], [1.238, 8.098, 8.951], [3.838, 4.085, 7.545], [2.472, 3.829, 9.6], [1.892, 9.538, 16.455], [0.274, 1.742, 5.778], [9.885, 5.529, 11.813], [5.257, 0.04, 12.911], [6.728, 1.001, 6.275], [0.624, 3.317, 6.022], [4.766, 0.896, 14.183], [7.598, 6.99, 9.631], [8.451, 3.072, 11.35], [6.477, 1.127, 7.903], [5.271, 0.586, 8.863], [1.724, 6.25, 12.666], [5.841, 0.62, 10.369], [3.513, 2.486, 11.5], [6.797, 8.0, 7.292], [1.027, 3.355, 9.076], [1.538, 8.068, 5.704], [9.853, 0.628, 7.972], [2.889, 5.972, 6.033], [6.051, 10.086, 5.851], [2.538, 0.461, 16.063], [2.174, 3.761, 13.671], [4.785, 4.361, 5.128], [9.716, 0.461, 10.644], [10.334, 4.11, 9.814], [3.563, 3.362, 12.856], [0.19, 0.467, 9.35], [9.567, 6.902, 5.484], [1.119, 1.776, 9.386], [6.378, 10.452, 11.726], [6.922, 7.375, 11.077], [9.976, 4.324, 5.452], [4.895, 9.647, 8.173], [7.15, 6.618, 8.085], [6.222, 2.207, 5.291], [5.514, 6.482, 14.434], [0.951, 7.276, 10.344], [7.487, 4.775, 5.019], [0.604, 3.731, 7.576], [3.409, 4.463, 6.011], [5.507, 8.925, 6.854], [6.265, 3.812, 5.577], [3.742, 2.867, 9.935], [5.883, 1.136, 15.376], [0.049, 7.833, 7.874], [8.238, 5.786, 15.01], [2.859, 7.511, 6.473], [7.679, 6.893, 12.419], [9.984, 9.557, 5.873], [6.764, 8.973, 11.24], [9.77, 0.587, 6.366], [8.947, 3.581, 22.967], [1.954, 8.832, 22.974], [7.197, 10.246, 23.452], [3.697, 1.186, 24.981], [0.405, 4.72, 21.384], [1.767, 8.074, 17.786], [3.459, 0.875, 19.426], [5.449, 2.333, 24.555], [8.52, 5.672, 18.039], [2.506, 9.55, 19.086], [3.703, 8.877, 24.932], [2.042, 8.764, 20.911], [3.55, 1.106, 17.252], [1.95, 6.11, 23.164], [7.2, 6.436, 24.976], [1.596, 7.101, 19.814], [7.199, 4.995, 23.451], [1.95, 3.582, 22.97], [6.364, 7.552, 19.896], [5.452, 3.579, 22.968], [3.698, 10.245, 23.456], [5.373, 10.443, 19.404], [8.949, 8.83, 22.97], [8.63, 7.625, 13.991], [0.201, 6.436, 24.979], [5.448, 0.858, 23.167], [7.2, 1.187, 24.977], [8.974, 6.81, 20.419], [8.902, 2.684, 21.059], [8.507, 2.96, 14.798], [8.948, 2.333, 24.552], [3.7, 3.628, 24.926], [3.837, 7.543, 20.906], [1.951, 7.581, 24.556], [1.95, 0.86, 23.166], [0.199, 1.188, 24.979], [3.701, 6.434, 24.977], [3.112, 2.284, 20.855], [7.82, 9.468, 18.537], [3.77, 4.769, 21.366], [0.199, 10.247, 23.455], [3.7, 4.995, 23.45], [7.327, 5.903, 19.66], [3.904, 3.85, 16.82], [5.309, 3.485, 20.732], [5.393, 8.933, 20.854], [7.179, 4.566, 21.218], [4.771, 2.453, 19.003], [5.367, 5.036, 19.336], [5.45, 7.582, 24.552], [1.949, 2.333, 24.554], [0.198, 8.878, 24.93], [5.392, 2.449, 17.012], [3.625, 10.134, 21.291], [7.178, 9.933, 21.235], [8.949, 0.857, 23.164], [3.485, 5.964, 19.714], [5.448, 8.83, 22.968], [9.717, 5.6, 16.446], [7.131, 1.727, 17.907], [5.45, 6.107, 23.162], [9.318, 0.359, 16.67], [7.197, 8.879, 24.927], [1.548, 1.724, 15.759], [7.199, 3.63, 24.928], [9.313, 3.548, 19.364], [0.196, 3.629, 24.926], [0.199, 4.997, 23.452], [8.95, 7.582, 24.555], [8.95, 6.109, 23.164], [0.324, 9.692, 21.31], [9.785, 1.924, 18.102], [7.723, 9.225, 14.392], [0.323, 2.155, 21.262], [3.944, 1.535, 8.997], [0.327, 5.092, 14.683], [0.788, 6.261, 17.44], [7.588, 0.787, 12.419], [0.21, 2.786, 14.395], [7.357, 4.266, 14.696], [5.574, 5.746, 12.868], [3.528, 6.902, 17.857], [9.205, 1.526, 11.951], [9.812, 1.002, 13.558], [9.131, 9.191, 17.337], [0.189, 2.937, 12.199], [10.486, 5.612, 19.498], [7.093, 0.664, 19.387], [6.66, 4.343, 13.119], [6.867, 2.033, 20.673], [4.513, 5.787, 16.155], [8.923, 0.942, 19.754], [1.176, 1.704, 18.576], [1.641, 3.329, 21.096], [1.99, 3.292, 17.396], [4.102, 4.828, 12.592], [9.013, 8.952, 20.519], [10.207, 7.901, 12.783], [2.748, 5.96, 15.151], [6.275, 4.085, 16.081], [4.39, 2.444, 13.884], [8.038, 0.704, 14.77], [2.003, 4.346, 19.412], [9.304, 7.858, 16.154], [10.375, 8.758, 18.509]]}, "structure_after_r2SCAN": {"cell_angstrom": [10.5, 10.5, 30.0], "elements": "O O O O O O Si O Si Si Si O O O O O Si Si Si O O O O O O Si Si Si O O O Si O O O O Si O O O O Si O O O O Si Si O O Si Si O O Si O O O O O Si Si Si Si O O O Si O O O Si O O Hf O O Hf Hf Hf O O O Hf O O O O Hf O O O Hf O O Hf O O O O Hf O Hf O O Hf O O O O O O Hf Hf Hf O Hf Hf O O O Hf Hf O Hf O O O Hf O Hf O O O O O O O O Hf Hf O O Hf O O O O O O Lu Ge Ge O Ge O Ge O Lu Ge O O Lu O O Ge Lu O Lu O O O O Lu O O O", "tags": "010001100100101110101101100111011110100001101111011100001100000110101010222211121121122122122121222111221222211122111111122211121211212121222211111111111111111111111111111111111", "positions_angstrom": [[2.609, 7.785, 8.056], [5.678, 6.546, 11.334], [5.663, 5.964, 8.273], [4.306, 8.141, 6.108], [8.296, 1.01, 5.945], [10.71, 3.291, 16.703], [9.94, 3.925, 11.354], [8.242, 5.737, 7.268], [5.286, 4.387, 8.207], [2.083, 5.218, 13.938], [10.488, 8.053, 6.222], [6.395, 3.799, 7.198], [3.753, -0.156, 14.68], [2.153, 3.563, 5.488], [5.144, 3.716, 9.67], [1.186, 9.64, 9.336], [0.655, 6.679, 11.82], [8.825, 5.439, 5.782], [1.251, 8.069, 8.943], [3.838, 4.085, 7.545], [2.498, 3.79, 9.616], [2.199, 9.202, 16.358], [0.274, 1.742, 5.778], [10.051, 5.449, 11.876], [5.428, -0.219, 12.804], [6.728, 1.001, 6.275], [0.624, 3.317, 6.022], [5.002, 0.639, 14.081], [7.697, 6.912, 9.591], [8.594, 2.997, 11.413], [6.477, 1.127, 7.903], [5.296, 0.569, 8.861], [1.973, 6.054, 12.557], [5.918, 0.604, 10.349], [3.63, 2.389, 11.458], [6.797, 8.0, 7.292], [1.056, 3.327, 9.062], [1.538, 8.068, 5.704], [9.853, 0.628, 7.972], [2.889, 5.972, 6.033], [6.051, 10.086, 5.851], [2.825, 0.135, 15.966], [2.451, 3.581, 13.673], [4.785, 4.361, 5.128], [9.757, 0.409, 10.605], [10.381, 4.077, 9.829], [3.818, 3.188, 12.834], [0.225, 0.439, 9.317], [9.567, 6.902, 5.484], [1.158, 1.744, 9.35], [6.541, 10.371, 11.63], [7.077, 7.333, 11.035], [9.976, 4.324, 5.452], [4.895, 9.647, 8.173], [7.15, 6.618, 8.085], [6.222, 2.207, 5.291], [5.809, 6.363, 14.393], [1.052, 7.188, 10.311], [7.487, 4.775, 5.019], [0.604, 3.731, 7.576], [3.409, 4.463, 6.011], [5.507, 8.925, 6.854], [6.265, 3.812, 5.577], [3.78, 2.834, 9.908], [6.142, 0.882, 15.248], [0.049, 7.833, 7.874], [8.53, 5.599, 14.928], [2.859, 7.511, 6.473], [7.895, 6.884, 12.344], [9.984, 9.557, 5.873], [6.964, 8.935, 11.07], [9.77, 0.587, 6.366], [9.442, 3.091, 22.831], [2.45, 8.342, 22.838], [7.693, 9.756, 23.317], [4.193, 0.696, 24.845], [0.887, 4.292, 21.256], [2.165, 7.703, 17.657], [3.96, 0.456, 19.272], [5.944, 1.843, 24.419], [8.889, 5.292, 17.909], [2.962, 9.164, 18.942], [4.198, 8.387, 24.796], [2.532, 8.36, 20.772], [3.859, 0.791, 17.137], [2.446, 5.62, 23.029], [7.696, 5.946, 24.841], [2.034, 6.716, 19.698], [7.694, 4.506, 23.315], [2.445, 3.092, 22.834], [6.784, 7.157, 19.678], [5.948, 3.089, 22.832], [4.194, 9.755, 23.32], [5.86, 10.048, 19.23], [9.444, 8.34, 22.835], [8.918, 7.433, 13.935], [0.696, 5.946, 24.843], [5.943, 0.368, 23.031], [7.695, 0.697, 24.841], [9.399, 6.422, 20.29], [9.343, 2.253, 20.901], [8.788, 2.78, 14.722], [9.444, 1.843, 24.416], [4.196, 3.138, 24.79], [4.306, 7.131, 20.786], [2.447, 7.091, 24.421], [2.445, 0.37, 23.03], [0.694, 0.698, 24.843], [4.197, 5.944, 24.841], [3.547, 1.849, 20.671], [8.215, 9.121, 18.348], [4.243, 4.324, 21.228], [0.695, 9.757, 23.319], [4.195, 4.506, 23.315], [7.76, 5.509, 19.532], [4.225, 3.544, 16.668], [5.788, 3.075, 20.576], [5.896, 8.534, 20.708], [7.646, 4.121, 21.079], [5.235, 2.07, 18.838], [5.812, 4.633, 19.203], [5.946, 7.092, 24.417], [2.445, 1.843, 24.419], [0.694, 8.388, 24.794], [5.736, 2.197, 16.851], [4.134, 9.71, 21.147], [7.653, 9.456, 21.163], [9.445, 0.367, 23.028], [3.927, 5.566, 19.612], [5.943, 8.34, 22.832], [10.071, 5.345, 16.313], [7.563, 1.402, 17.631], [5.946, 5.618, 23.026], [9.737, 0.033, 16.523], [7.692, 8.389, 24.791], [1.845, 1.391, 15.635], [7.695, 3.14, 24.793], [9.738, 3.2, 19.25], [0.692, 3.139, 24.79], [0.695, 4.507, 23.316], [9.446, 7.092, 24.42], [9.446, 5.619, 23.029], [0.807, 9.263, 21.188], [10.139, 1.635, 17.891], [8.021, 9.002, 14.469], [0.76, 1.724, 21.104], [3.971, 1.511, 8.969], [0.595, 4.915, 14.554], [1.154, 5.902, 17.365], [7.718, 0.681, 12.412], [0.512, 2.562, 14.333], [7.657, 4.095, 14.588], [5.818, 5.635, 12.831], [3.933, 6.55, 17.776], [9.329, 1.437, 11.947], [10.019, 0.834, 13.481], [9.576, 8.886, 17.199], [0.371, 2.853, 12.168], [10.913, 5.221, 19.387], [7.543, 0.309, 19.085], [6.928, 4.248, 13.032], [7.308, 1.598, 20.455], [4.812, 5.519, 16.044], [9.352, 0.56, 19.543], [1.471, 1.379, 18.402], [2.087, 2.884, 20.947], [2.338, 2.959, 17.276], [4.37, 4.66, 12.632], [9.481, 8.568, 20.382], [10.519, 7.792, 12.806], [3.012, 5.821, 15.073], [6.579, 3.87, 15.97], [4.635, 2.194, 13.796], [8.31, 0.485, 14.765], [2.443, 3.956, 19.287], [9.757, 7.552, 16.037], [10.788, 8.414, 18.398]]}, "run_times": ["melt and quench of 2 cells with the learned potential PET-MAD, 64 runs (177 atoms): 4,263 to 6,006 s each on 4 vCPUs (AMD EPYC).", "r²SCAN relaxation, 127 runs (177 atoms): 154 to 1,325 s each on 16 vCPUs (AMD EPYC, Intel Xeon).", "HSE06 single point, 4 runs (177 atoms): 616 to 988 s each on 16 vCPUs (AMD EPYC, Intel Xeon).", "r²SCAN relaxation (177 atoms): 655 s on 16 vCPUs (Intel Xeon)."]}